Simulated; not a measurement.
{"material": "amorphous SiO₂/largely crystalline HfO₂ with an oxide layer of 50% Ga and 50% Sr", "family": "dipole layers between amorphous silica and largely crystalline hafnia", "design": {"dopant": "Sr", "codopant": "Ga", "share": 50}, "added_cations_1e14_per_cm2": {"Ga": 3.63, "Sr": 3.63}, "method": "Learned potentials made this structure. NEP89 quenched the two films, and PET-MAD relaxed them, and then, with every mass set to 25 u, melted the middle of the stack at 5000 K, held it at 3200 K for 4.5 ps, cooled it to 1400 K in 9 ps and then to 100 K, and relaxed it. r²SCAN at 500 eV (PAW, Γ point, dipole correction) then relaxed it for up to 12 steps, towards 0.12 eV/Å. Atoms tagged 0 stayed where the potentials put them, and those tagged 2 moved as one body. The undoped stacks' and crystalline oxides' values were calculated beforehand in the DFT code, with the same PAW files. A threshold shift is the vacuum step of a blank, which is the same stack with a layer of HfO₂, less this stack's.", "check_against_measurements": "This method missed its check: for six elements, differences between mean shifts were 0.32 V off, where 0.25 was allowed and predicting no change gives 0.44. That supports a large change's direction, and not its size. The other quantities are unchecked. No measured shift was compared for Ga. Measured with Sr alone, in other stacks: the most negative of five caps of unknown dose (Kirsch et al., Applied Physics Letters, 2008), whose shifts were 0.25 to 0.6 V in size (Sivasubramani et al., VLSI Symposium 2007).", "limits": "There is no silicon channel, gate metal or fixed charge, and the layer was put at the interface by hand. The potentials have no explicit long-range electrostatics. PET-MAD's energies favour large dipoles more than r²SCAN's do, so it probably exaggerates differences between layers. The slab's free faces can set its gap. The melt's height is fixed by an assumed volume for each oxide, which the added thickness mostly repeats.", "note": "This is one small glass. Its step scatters from glass to glass by 0.6 to 1.2 V, depending on the layer, so only the mean of many is a prediction. A state's shares are as the DFT code divides it among the atoms, and another division would give other shares.", "zero_of_the_shifts": "The blank only adds HfO₂ to HfO₂, which should shift nothing, yet its vacuum step lies 0.26 ± 0.05 V from that of the stack with no layer, for an unknown cause. So the zero of these shifts is unsure by about that much, and those from the blank were mostly more negative than the measured ones.", "threshold_shift_of_all_cells_V": {"mean": -0.615, "standard_error": 0.08, "cells": 128, "mean_from_the_stack_with_no_layer": -0.35}, "r2SCAN": {"vacuum_step_hafnia_less_silica_eV": -0.879, "slab_gap_eV": 3.874, "highest_filled_state_shares": {"O": 0.95, "Si": 0.0, "Hf": 0.03, "Sr": 0.0, "Ga": 0.02}, "lowest_empty_state_shares": {"O": 0.59, "Si": 0.1, "Hf": 0.05, "Sr": 0.06, "Ga": 0.2}, "threshold_shift_V": -1.027, "largest_force_left_eV_per_angstrom": 0.105, "dopants": {"Ga": {"effective_coordination_number": 3.7, "oxygen_bond_angstrom": 1.85, "share_of_its_oxygens_on_Si": 0.43, "share_of_its_oxygens_on_Hf": 0.5}, "Sr": {"effective_coordination_number": 5.16, "oxygen_bond_angstrom": 2.561, "share_of_its_oxygens_on_Si": 0.29, "share_of_its_oxygens_on_Hf": 0.76}}, "Si_O_Si_bridges": 42, "oxygens_on_one_Si": 12, "O_O_bonds": 0}, "structure_from_the_learned_potentials": {"cell_angstrom": [10.5, 10.5, 29.0], "elements": "O O O O O Si O Si O O O O Si O Si O Si O Si O O O O Si O Si Si Si O Si O O O Si O Si Si O Si Si O O Si O O Si O Si O O O O O O O Si Si O O O O Si O O O O O O Si O O Si O Hf O O O O Hf Hf O O Hf O O Hf O O Hf O Hf O O O O O Hf O Hf O O O O O O O Hf O O O Hf Hf Hf O O Hf O Hf Hf O O O Hf Hf Hf O O O O O O Hf Hf Hf O O Hf O O O O O O Hf O O Sr O O Ga O Sr O O O Sr O Ga Sr Ga Ga O", "tags": "000101110101011001100000000101101110000000101101110011000101111110111101122221211211221121212222121122221221211221121212221111222112111211111212111111111111111111", "positions_angstrom": [[1.98, 3.914, 7.954], [7.871, 2.614, 8.072], [5.545, 5.747, 6.576], [5.106, 7.985, 10.307], [4.013, 0.08, 5.996], [10.349, 0.028, 11.829], [3.588, 4.694, 10.604], [2.236, 5.516, 10.929], [9.98, 6.447, 5.194], [9.658, 3.806, 13.624], [4.756, 4.007, 8.344], [4.213, 8.135, 12.672], [0.583, 4.335, 8.684], [6.67, 0.657, 11.775], [3.734, 8.248, 11.134], [0.914, 9.46, 8.934], [7.845, 2.907, 6.457], [9.802, 1.359, 12.695], [2.033, 10.416, 9.606], [8.814, 4.104, 5.936], [8.344, 1.584, 5.622], [6.611, 7.559, 8.253], [1.002, 4.284, 5.541], [5.262, 9.753, 6.612], [1.362, 9.98, 6.42], [8.335, 0.04, 6.144], [10.143, 5.045, 6.035], [8.747, 2.534, 13.219], [5.351, 8.254, 5.989], [7.429, 4.884, 11.501], [8.043, 2.045, 14.558], [2.798, 0.661, 8.248], [9.031, 9.854, 11.181], [7.765, 0.182, 10.664], [1.331, 4.402, 15.319], [9.176, 7.733, 5.833], [5.084, 4.227, 6.774], [10.095, 8.07, 7.13], [2.203, 3.553, 6.366], [0.196, 9.522, 7.485], [6.27, 3.27, 6.206], [4.989, 9.603, 8.199], [6.024, 2.118, 12.082], [9.394, 0.018, 7.399], [7.063, 9.726, 9.622], [4.969, 4.129, 9.956], [2.123, 1.965, 6.061], [1.759, 5.905, 14.969], [8.46, 1.54, 10.195], [6.271, 5.023, 10.289], [6.756, 10.362, 6.483], [8.835, 9.25, 5.215], [2.617, 7.09, 10.861], [0.994, 9.243, 15.033], [10.26, 2.956, 8.857], [2.582, 0.539, 6.649], [6.294, 7.138, 6.706], [3.135, 9.639, 10.514], [7.734, 7.048, 6.025], [3.297, 5.793, 14.35], [8.535, 4.172, 10.333], [10.496, 8.394, 14.129], [6.272, 5.388, 12.704], [1.555, 5.039, 12.318], [1.046, 0.565, 10.825], [10.331, 5.324, 7.637], [5.246, 2.714, 10.791], [0.984, 5.227, 9.941], [8.734, 2.888, 9.391], [7.445, 3.12, 12.259], [3.7, 4.014, 5.958], [5.932, 8.706, 9.143], [6.876, 0.195, 18.692], [1.953, 7.44, 22.278], [5.451, 0.758, 23.805], [0.203, 1.071, 21.979], [5.45, 3.565, 23.743], [1.924, 5.0, 19.879], [8.954, 2.19, 22.273], [5.496, 1.589, 18.235], [8.961, 4.937, 20.117], [1.951, 0.758, 23.801], [3.734, 4.064, 19.626], [0.186, 2.445, 18.116], [5.454, 8.818, 23.752], [5.454, 7.442, 22.282], [3.155, 8.267, 17.896], [1.955, 10.236, 20.073], [3.704, 10.106, 23.377], [1.972, 7.65, 20.118], [0.204, 10.108, 23.375], [7.625, 5.489, 17.901], [3.702, 1.072, 21.985], [8.953, 6.005, 23.803], [5.448, 6.004, 23.805], [7.207, 8.85, 21.8], [2.088, 1.22, 18.608], [0.202, 6.324, 21.983], [8.872, 1.198, 18.498], [5.488, 8.151, 19.902], [1.951, 6.004, 23.799], [3.702, 6.325, 21.983], [1.949, 3.565, 23.738], [7.202, 6.326, 21.99], [5.455, 2.008, 16.287], [3.696, 3.594, 21.788], [0.2, 4.854, 23.368], [4.053, 0.23, 18.771], [0.202, 8.845, 21.797], [5.983, 6.664, 15.292], [0.184, 3.82, 19.68], [3.699, 4.854, 23.369], [5.451, 2.19, 22.276], [9.034, 2.431, 20.177], [5.481, 5.08, 19.647], [7.204, 10.108, 23.381], [7.373, 2.652, 18.179], [1.951, 2.19, 22.269], [7.369, 8.966, 19.529], [1.956, 8.816, 23.747], [8.951, 3.566, 23.742], [0.198, 3.596, 21.785], [3.603, 9.045, 19.723], [5.008, 6.567, 13.656], [0.244, 9.094, 19.721], [0.467, 10.409, 18.159], [7.201, 3.599, 21.79], [7.203, 1.075, 21.992], [8.954, 8.817, 23.755], [0.08, 5.359, 18.161], [3.599, 2.683, 18.141], [7.201, 4.855, 23.374], [7.196, 4.021, 19.65], [1.848, 6.406, 18.336], [8.989, 7.652, 20.03], [8.957, 0.759, 23.802], [1.604, 9.203, 16.852], [1.909, 2.51, 20.168], [5.457, 2.548, 20.075], [8.648, 5.839, 12.151], [7.66, 8.327, 17.612], [3.711, 8.848, 21.795], [9.041, 8.286, 14.856], [8.954, 7.444, 22.283], [9.024, 10.187, 19.866], [8.914, 0.454, 16.628], [5.463, 6.736, 17.69], [1.786, 6.925, 16.216], [0.251, 9.224, 12.737], [6.363, 1.233, 14.907], [0.382, 7.969, 18.044], [8.224, 5.924, 15.428], [6.556, 9.968, 15.152], [0.47, 6.722, 13.987], [3.474, 5.298, 17.852], [0.138, 2.044, 15.671], [2.217, 0.681, 16.602], [8.002, 9.436, 16.086], [3.634, 3.517, 15.84], [9.051, 6.251, 18.769], [10.297, 5.256, 12.632], [5.32, 2.042, 13.51]]}, "structure_after_r2SCAN": {"cell_angstrom": [10.5, 10.5, 29.0], "elements": "O O O O O Si O Si O O O O Si O Si O Si O Si O O O O Si O Si Si Si O Si O O O Si O Si Si O Si Si O O Si O O Si O Si O O O O O O O Si Si O O O O Si O O O O O O Si O O Si O Hf O O O O Hf Hf O O Hf O O Hf O O Hf O Hf O O O O O Hf O Hf O O O O O O O Hf O O O Hf Hf Hf O O Hf O Hf Hf O O O Hf Hf Hf O O O O O O Hf Hf Hf O O Hf O O O O O O Hf O O Sr O O Ga O Sr O O O Sr O Ga Sr Ga Ga O", "tags": "000101110101011001100000000101101110000000101101110011000101111110111101122221211211221121212222121122221221211221121212221111222112111211111212111111111111111111", "positions_angstrom": [[1.98, 3.914, 7.954], [7.871, 2.614, 8.072], [5.545, 5.747, 6.576], [5.085, 7.974, 10.28], [4.013, 0.08, 5.996], [10.448, 0.171, 11.789], [3.651, 4.748, 10.584], [2.294, 5.548, 10.92], [9.98, 6.447, 5.194], [9.777, 3.954, 13.626], [4.756, 4.007, 8.344], [4.289, 8.301, 12.661], [0.583, 4.335, 8.684], [6.72, 0.712, 11.816], [3.748, 8.3, 11.142], [0.914, 9.46, 8.934], [7.845, 2.907, 6.457], [9.966, 1.554, 12.581], [2.043, 10.431, 9.582], [8.814, 4.104, 5.936], [8.344, 1.584, 5.622], [6.611, 7.559, 8.253], [1.002, 4.284, 5.541], [5.262, 9.753, 6.612], [1.362, 9.98, 6.42], [8.335, 0.04, 6.144], [10.143, 5.045, 6.035], [8.897, 2.662, 13.187], [5.351, 8.254, 5.989], [7.517, 4.965, 11.43], [8.245, 2.075, 14.488], [2.798, 0.661, 8.248], [9.1, 9.938, 11.256], [7.794, 0.191, 10.71], [1.578, 4.724, 15.326], [9.176, 7.733, 5.833], [5.084, 4.227, 6.774], [10.095, 8.07, 7.13], [2.203, 3.553, 6.366], [0.196, 9.522, 7.485], [6.27, 3.27, 6.206], [4.989, 9.603, 8.199], [6.135, 2.205, 12.105], [9.394, 0.018, 7.399], [7.08, 9.688, 9.709], [5.031, 4.175, 9.949], [2.123, 1.965, 6.061], [2.05, 6.198, 14.916], [8.444, 1.546, 10.173], [6.342, 5.079, 10.216], [6.756, 10.362, 6.483], [8.835, 9.25, 5.215], [2.637, 7.131, 10.904], [1.234, 9.608, 15.013], [10.26, 2.956, 8.857], [2.582, 0.539, 6.649], [6.294, 7.138, 6.706], [3.131, 9.668, 10.506], [7.734, 7.048, 6.025], [3.546, 5.951, 14.208], [8.584, 4.206, 10.282], [10.787, 8.663, 14.135], [6.388, 5.504, 12.603], [1.638, 5.086, 12.324], [1.091, 0.686, 10.723], [10.331, 5.324, 7.637], [5.339, 2.788, 10.817], [1.033, 5.226, 9.938], [8.74, 2.891, 9.381], [7.558, 3.208, 12.248], [3.7, 4.014, 5.958], [5.94, 8.709, 9.152], [7.394, 0.672, 18.673], [2.52, 7.97, 22.194], [6.018, 1.287, 23.722], [0.77, 1.6, 21.895], [6.017, 4.094, 23.66], [2.459, 5.494, 19.794], [9.521, 2.72, 22.189], [6.018, 2.062, 18.194], [9.503, 5.445, 20.041], [2.518, 1.287, 23.717], [4.272, 4.56, 19.548], [0.692, 2.898, 18.026], [6.021, 9.347, 23.668], [6.021, 7.971, 22.198], [3.683, 8.716, 17.795], [2.508, 10.729, 19.999], [4.271, 10.636, 23.293], [2.529, 8.144, 20.03], [0.772, 10.638, 23.291], [8.159, 5.938, 17.833], [4.269, 1.602, 21.902], [9.52, 6.535, 23.719], [6.015, 6.534, 23.722], [7.774, 9.379, 21.717], [2.629, 1.689, 18.527], [0.77, 6.854, 21.9], [9.379, 1.692, 18.426], [6.026, 8.641, 19.849], [2.518, 6.534, 23.715], [4.269, 6.854, 21.899], [2.516, 4.094, 23.654], [7.769, 6.855, 21.906], [5.888, 2.427, 16.249], [4.263, 4.124, 21.704], [0.767, 5.383, 23.284], [4.584, 0.688, 18.665], [0.769, 9.374, 21.714], [6.272, 6.82, 15.187], [0.718, 4.311, 19.586], [4.266, 5.384, 23.286], [6.018, 2.72, 22.193], [9.558, 2.943, 20.086], [6.029, 5.578, 19.569], [7.771, 10.637, 23.298], [7.892, 3.134, 18.08], [2.518, 2.719, 22.186], [7.912, 9.46, 19.499], [2.523, 9.345, 23.663], [9.518, 4.096, 23.658], [0.765, 4.125, 21.701], [4.141, 9.513, 19.633], [5.242, 6.757, 13.583], [0.806, 9.579, 19.623], [1.063, 10.865, 18.041], [7.768, 4.128, 21.707], [7.77, 1.605, 21.908], [9.521, 9.346, 23.671], [0.604, 5.848, 18.09], [4.129, 3.155, 18.087], [7.768, 5.385, 23.29], [7.747, 4.518, 19.564], [2.386, 6.873, 18.239], [9.565, 8.15, 19.958], [9.524, 1.288, 23.719], [2.146, 9.661, 16.72], [2.443, 2.997, 20.07], [6.007, 3.056, 20.002], [8.767, 5.916, 12.055], [8.173, 8.719, 17.633], [4.278, 9.378, 21.712], [9.331, 8.576, 14.854], [9.521, 7.973, 22.199], [9.594, 10.68, 19.759], [9.388, 0.811, 16.606], [5.965, 7.223, 17.608], [2.281, 7.287, 16.086], [0.476, 9.432, 12.703], [6.56, 1.405, 14.918], [0.945, 8.446, 17.944], [8.574, 6.199, 15.406], [6.821, 10.184, 15.355], [0.759, 7.005, 13.984], [4.012, 5.759, 17.775], [0.593, 2.338, 15.556], [2.737, 1.153, 16.452], [8.432, 9.809, 16.104], [4.002, 3.818, 15.761], [9.577, 6.758, 18.684], [10.399, 5.357, 12.572], [5.45, 2.164, 13.542]]}, "run_times": ["melt and quench of 2 cells with the learned potential PET-MAD, 64 runs (162 atoms): 2,303 to 5,479 s each on 4 vCPUs (AMD EPYC, Intel Xeon).", "r²SCAN relaxation, 128 runs (162 atoms): 106 to 926 s each on 16 vCPUs (AMD EPYC, Intel Xeon).", "HSE06 single point, 4 runs (162 atoms): 407 to 569 s each on 16 vCPUs (AMD EPYC)."]}